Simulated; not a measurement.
{"formula": "Ag3Sn", "space_group": "Pmmn", "property": "dilute substitutional solute", "of": {"solute": "In"}, "method": {"name": "r²SCAN supercell, relaxed in a fixed cell and corrected for its strain", "program": "dft", "known_error": "In pure non-magnetic metals, plain r²SCAN missed 22 measured heats of solution by 0.13 eV on average and up to 0.5, 32 changes of volume by 0.6 Å³ and up to 3.8, with transition metals' the worst, and 18 bindings with a vacancy by 0.07 eV and up to 0.2, and all three heats at saturation were 0.3 to 0.7 eV too high; no compound was checked."}, "notes": ["One atom of In took the place of one of Sn or Ag in a supercell of 48 atoms that repeats every 9.3 Å, and the atoms were relaxed in the fixed cell. Each of three unlike sites was calculated.", "No site between the atoms was calculated. Each relaxation kept its starting symmetry, so a lower form with less would have been missed. Zero-point motion and the entropy of vibrations are left out.", "An element's sites are numbered in the order in which the structure lists them.", "The values leave out spin–orbit coupling.", "The remaining notes are on the crystal's structure and ground state.", "r²SCAN puts grey tin, the reference for Sn, about 0.1 eV per atom too far below white tin, the metal (against the real difference in Mehl et al., arXiv:2010.07168). So a metal's formation energy can be about 0.1 eV too high for each Sn atom, as our fit to measured intermetallics also finds, with a wide scatter. That changes its energy above the hull only where elemental Sn is a competing phase."], "values": {"replaces": "Sn", "heat_of_solution_from_its_element_eV": -0.28, "chemical_potential_of_the_replaced_atom_for_that_heat_from_its_element_eV": 0.0, "heat_of_solution_at_saturation_eV": -0.03, "change_of_volume_Å3_per_solute_atom": -2.1}, "structure": {"origin_choice": 2, "cell": {"a": 4.801, "b": 6.005, "c": 5.219}, "sites": [["Ag", "2a", 0.25, 0.25, 0.1731], ["Ag", "4e", 0.25, 0.0004, 0.6623], ["Sn", "2b", 0.25, 0.75, 0.1679]], "relaxed_in": "r²SCAN", "starting_structure": "a measured one from the Crystallography Open Database"}, "ground_state": {"method": "r²SCAN", "program": "dft", "energy_above_hull_meV_per_atom": 19, "magnetic_order": "none"}, "notes_on_the_results": {"notes": ["Its heat of solution on Sn is −0.28 eV, counted from tetragonal In (space group I4/mmm), so dissolving it gives off heat. That is for the growth of the host that favours the solute most, with a chemical potential, counted from the element at 0 K, of 0.00 eV for Sn, in equilibrium with elemental Ag. It would be 0.25 eV on Ag2 and 0.27 eV on Ag1, in the growth that favours each. At saturation the heat on Sn is −0.03 eV, with chemical potentials, counted from the elements at 0 K, of −0.26 eV for In and 0.00 eV for Sn, in equilibrium with elemental Sn and solid Ag₇In from Alexandria. With little or no cost even then, it may dissolve far beyond the dilute limit, or form a compound that isn't listed.", "Relaxing moves the nearest atoms: 12 Ag by 0.02 Å inwards on average. By the cell's stress and the host's bulk modulus, each atom of In would shrink the crystal by 2.1 Å³, or 11% of a mean atom's volume. No moment was put on the solute."]}, "run_times": {"this_property": ["Choice of a supercell: 3 s on 16 vCPUs (Intel Xeon).", "r²SCAN single point, 9 runs: from 12 s (8 atoms, 1,134 k-points) to 6.7 min (48 atoms, 189 k-points) on 16 vCPUs (AMD EPYC), summing to 16 min.", "r²SCAN relaxation in a fixed cell, 6 runs (48 atoms, 18 k-points, 4 steps): 44 to 63 s each on 16 vCPUs (AMD EPYC), summing to 5.1 min.", "Together these used 5.7 vCPU-hours.", "Its runs, timed or not, include those on the perfect crystal, but not any shared ones behind its elements' energies and its competing phases."]}}